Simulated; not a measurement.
{"formula": "GeS2", "space_group": "I4_1/acd", "property": "lattice thermal conductivity", "of": {"temperature_K": 300}, "method": {"name": "the phonons' Boltzmann equation with three-phonon, four-phonon and isotope scattering, and wave-like tunnelling between branches, on forces from r²SCAN+rVV10", "program": "The DFT code, phono3py 4.13 and FourPhonon 1.3, with our own scripts for the force constants", "known_error": "In our test of r²SCAN near 300 K on 44 crystals that are bonded in three dimensions, it lay typically 13% above single crystals' measured values and 50% above polycrystals', and one in ten was off by a factor of 2."}, "notes": ["The conductivity is a mean over directions, for the perfect lattice as it is at 0 K, whether or not that survives to this temperature.", "The force constants were fitted to the forces in 30 randomly displaced supercells, with Born charges found by perturbation theory with r²SCAN.", "The strongest bonds set the cubic forces' share, which says little of a loosely held atom.", "The carriers' medians are weighted by the heat that each mode carries, and that of the free path needn't be the product of the other two. These medians follow whichever modes still carry the heat, so more scattering can raise them.", "Branches are counted from the lowest at each wavevector.", "The phonons' mesh has 150 wavevectors, and a listed mode's share of the heat is that of all its equivalent wavevectors together. The modes nearest Γ also stand for the longer waves that the mesh misses, so their shares, and those of the lowest frequencies, depend on the mesh.", "Tunnelling between branches is in the conductivity, and is left out of the shares of the heat and of the medians.", "An element's sites are numbered in the order in which the structure lists them.", "Wavevectors q are in the reciprocal axes of the conventional cell.", "The remaining notes are on the crystal's structure and ground state.", "The gap in r²SCAN+rVV10 is typically 20 to 30% too narrow, by our tests."], "structure": {"origin_choice": 2, "cell": {"a": 11.046, "c": 18.837}, "sites": [["Ge", "32g", 0.0943, 0.1247, 0.3109], ["S", "16d", 0, 0.25, 0.0137], ["S", "16e", 0.2125, 0, 0.25], ["S", "32g", 0.0307, 0.0136, 0.8759]], "relaxed_in": "r²SCAN+rVV10", "starting_structure": "a calculated one from the Materials Project"}, "values": {"conductivity_W_per_m_K": 1.9, "conductivity_by_axis_W_per_m_K": {"a": 1.7, "b": 1.7, "c": 2.3}, "isotopically_pure_conductivity_W_per_m_K": 1.9, "conductivity_in_100_nm_grains_W_per_m_K": 1.4, "conductivity_by_axis_within_one_100_nm_grain_W_per_m_K": {"a": 1.3, "b": 1.3, "c": 1.6}, "frequency_below_which_heat_is_carried_in_100_nm_grains_cm-1": {"50%": 39, "90%": 127}, "percent_of_heat_by_the_lowest_three_branches_in_100_nm_grains": 51, "lattice_thermal_diffusivity_mm2_per_s": 1.3, "isochoric_heat_capacity_MJ_per_m3_K": 1.51, "heat_carriers": {"median_free_path_nm": 34, "median_speed_km_per_s": 2.1, "median_lifetime_ps": 15, "percent_of_heat_capacity_that_carries_half_the_heat": 0.84}, "frequency_below_which_heat_is_carried_cm-1": {"50%": 33, "90%": 84}, "percent_of_heat_by_frequency_cm-1": {"0 to 20": 20, "20 to 40": 41, "40 to 60": 20, "60 to 80": 8, "80 to 100": 1, "100 to 120": 2, "120 to 140": 1, "140 to 160": 2, "over 160": 4}, "percent_of_heat_by_branch": {"1": 26, "2": 17, "3": 19, "4": 4, "5": 6, "6": 5, "7 to 144": 23}, "modes_that_carry_the_most_heat": [{"branch": 3, "at": "q = (0, 0, 1/3)", "equivalent_wavevectors": 2, "frequency_cm-1": 20, "speed_km_per_s": 3.4, "lifetime_ps": 77, "percent_of_heat": 4.4}, {"branch": 3, "at": "q = (1/5, 0, 0)", "equivalent_wavevectors": 4, "frequency_cm-1": 20, "speed_km_per_s": 3.3, "lifetime_ps": 30, "percent_of_heat": 3.3}, {"branch": 1, "at": "q = (1/5, 0, 1/3)", "equivalent_wavevectors": 8, "frequency_cm-1": 14, "speed_km_per_s": 1.6, "lifetime_ps": 72, "percent_of_heat": 3.2}, {"branch": 1, "at": "q = (1/5, 1/5, 2/3)", "equivalent_wavevectors": 8, "frequency_cm-1": 23, "speed_km_per_s": 2.5, "lifetime_ps": 38, "percent_of_heat": 3.1}, {"branch": 2, "at": "q = (1/5, 0, 1/3)", "equivalent_wavevectors": 8, "frequency_cm-1": 19, "speed_km_per_s": 2.4, "lifetime_ps": 29, "percent_of_heat": 3.0}, {"branch": 3, "at": "q = (1/5, 0, 1/3)", "equivalent_wavevectors": 8, "frequency_cm-1": 32, "speed_km_per_s": 3.3, "lifetime_ps": 15, "percent_of_heat": 2.9}, {"branch": 1, "at": "q = (1/5, 0, 2/3)", "equivalent_wavevectors": 8, "frequency_cm-1": 26, "speed_km_per_s": 2.6, "lifetime_ps": 28, "percent_of_heat": 2.7}, {"branch": 1, "at": "q = (1/5, 0, 0)", "equivalent_wavevectors": 4, "frequency_cm-1": 10, "speed_km_per_s": 1.7, "lifetime_ps": 89, "percent_of_heat": 2.6}], "heat_capacity_weighted_anharmonic_linewidth_percent_of_frequency": 0.77, "cubic_forces_at_classical_thermal_displacements_percent_of_harmonic": 16, "four_phonon_percent_of_heat_carrying_phonons_scattering": 10, "tunnelling_percent_of_conductivity": 11}, "ground_state": {"method": "r²SCAN+rVV10", "program": "dft", "energy_above_hull_meV_per_atom": 0, "magnetic_order": "none"}, "notes_on_the_results": {"notes": ["The conductivity would be 11% higher without four-phonon scattering, and 2% higher in the relaxation-time approximation.", "Our own correction for the longest sound waves, which phono3py's mesh samples poorly, gives 12% of the conductivity.", "The grains' walls are taken to scatter every phonon. The conductivity in grains includes 0.20 W/(m K) of tunnelling, which was calculated again with the walls' scattering added to the modes' widths. The values by axis within one grain include tunnelling.", "Tunnelling isn't calculated again for the mean values without four-phonon scattering and with one isotope of each element, but is held at 0.20 W/(m K).", "By the fitted force constants, the lowest optical mode at Γ is 39 cm⁻¹, with 53% of its kinetic energy on S (21% on S3 and 21% on S1) and 47% on Ge; and the lowest mode of the waves that double the cell, at q = (1/2, 1/2, 0), is 28 cm⁻¹, with 54% of its kinetic energy on Ge and 46% on S (24% on S3 and 13% on S1). Under 40 cm⁻¹ the fit can be off by tens of cm⁻¹, and can hide a weak instability. A mode can be low because its atoms are heavy, so these shares needn't show which atom is held most loosely.", "A separate calculation of its harmonic spectrum, by frozen waves, found no imaginary mode at its own wavevectors."]}, "run_times": {"this_property": ["Drawing of randomly displaced supercells: 3 s on 4 vCPUs (Intel Xeon).", "r²SCAN+rVV10 single point, 34 runs: from 18 s (192 atoms, 1 k-point) to 1.9 min (240 atoms, 4 k-points) on 16 vCPUs, summing to 26 min.", "r²SCAN DFPT permittivity and Born charges with their ground state (48 atoms, 16 k-points, further k-points of its own for the field's response): 49 s on 16 vCPUs (AMD EPYC).", "phono3py and FourPhonon, phonon Boltzmann transport with three-phonon scattering and randomly sampled four-phonon processes, after a fit of force constants to given forces (48 atoms, 150 three-phonon q-points): 8.4 min on 16 vCPUs (Intel Xeon).", "Together these used 9.5 vCPU-hours."]}}